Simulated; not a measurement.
{"material": "amorphous La₅₃Hf₄₇ oxide", "family": "optical oxide films and glasses", "design": {"base": "La", "second": "Hf", "second_percent": 47, "third": null, "third_percent": 0, "fourth": null, "fourth_percent": 0}, "nominal_atomic_percent": {"Hf": 17.18, "La": 19.38, "O": 63.44}, "method": "One cell of this glass, which learned potentials quenched from the melt and DFT then relaxed. One cell's values scatter about the glass's. Springs kept the hot anions from pairing. So fast a quench leaves more disorder than a real glass has, and the composition may really crystallise or unmix. VASP then calculated the cells in r²SCAN+rVV10 at one k-point, without spin. A learned potential proposes how the ions follow a strain or a field, and directions in which it slides are pinned. That can leave one cell's modulus a fifth too high. The moduli are Voigt's averages, an upper bound. Neighbours are counted within 1.32 times the cation's usual distance to its three nearest anions, and their means are over the cations. The mean bond length averages each kind of bond's median. The formation energy is from the elements' crystals and molecules, with no correction. The electrons' responses are plain r²SCAN's. The spectrum is of independent electrons on a finer mesh, with the empty bands raised by HSE06's shift. Tauc's line is fitted where α is 30,000 to 200,000 per cm, and no gap is given where it ends well below the cells' lowest transitions. The index is at 633 nm, from ε∞ in a finite field, with that spectrum's dispersion.", "check_against_measurements": {"summary": "Against measurements on dense films and bulk glasses of oxides and oxynitrides, this method's mean error, and its root-mean-square error in a change, were: density 1% low and 5% (45 cases); Young's modulus 18% low and 21% (29 cases); index 1% high and 3% (34 cases); dielectric constant κ 3% low and 37% (76 cases); Tauc gap 13% low and 23% (31 cases, and 1 with no value). Over amorphous materials of all sorts, they were 1% high and 2% for 50 bond lengths, and 1% high and 13% for 53 coordination numbers. No formation energy or thermal conductivity was compared.", "properties": {"density": {"bar": "met", "least_change_taken_as_resolved": "12%"}, "Young's modulus": {"bar": "missed, with an error in a change of 21% (23% among films), against a bar of 11% and 64% for predicting no change", "least_change_taken_as_resolved": "26%"}, "refractive index": {"bar": "missed, with an error in a change of 4.1% among films, against a bar of 3.5% and 19% for predicting no change", "least_change_taken_as_resolved": "7%"}, "dielectric constant κ": {"bar": "missed, with an error in a change of 37% (45% among films), against a bar of 15% and 90% for predicting no change", "least_change_taken_as_resolved": "57%"}, "Tauc gap": {"bar": "missed, with an error in a change of 23%, against a bar of 9% and 39% for predicting no change", "least_change_taken_as_resolved": "26%"}, "mean bond length": {"bar": "missed, with an error in a change of 2.7% among films, against a bar of 2% and 22% for predicting no change", "least_change_taken_as_resolved": "4%"}, "mean coordination number": {"bar": "missed, with an error in a change of 13% (15% among films), against a bar of 10% and 69% for predicting no change", "least_change_taken_as_resolved": "17%"}}}, "known_limit": "In the comparison with measurements, five of nine films with much La or Zr had a calculated κ of 1.6 to 1.8 times the measured one, though two of LaLuO₃ had a third too little. So a rise in κ that comes from adding either may not be real.", "atoms_in_the_cell": {"Hf": 17, "La": 20, "O": 64}, "density_g_per_cm3": 7.428, "youngs_modulus_gpa": 86.539, "mean_coordination": 6.432, "mean_bond_length_angstrom": 2.318, "formation_energy_ev_per_atom": -3.739, "static_dielectric_constant": 25.081, "refractive_index": 2.05, "tauc_gap_ev": 5.412, "bulk_modulus_gpa": 74.749, "shear_modulus_gpa": 33.105, "electronic_dielectric_constant": 4.079, "hse06_gap_between_levels_at_gamma_ev": 5.372, "failures": [], "structure_from_the_learned_potential": {"cubic_cell_side_angstrom": 11.556, "positions_angstrom": {"Hf": [[10.392, 7.402, 4.409], [4.869, 9.743, 1.015], [3.416, 10.52, 3.665], [9.126, 2.223, 1.219], [2.747, 6.558, 4.262], [8.278, 6.279, 6.476], [5.806, 8.36, 9.772], [7.327, 7.459, 0.943], [1.126, 7.491, 6.979], [9.439, 0.873, 8.25], [1.046, 1.595, 8.358], [9.932, 3.616, 9.489], [4.273, 2.978, 8.844], [0.282, 0.243, 11.158], [7.887, 9.809, 7.476], [1.424, 5.112, 9.859], [4.546, 5.611, 7.539]], "La": [[8.02, 9.76, 4.062], [9.951, 7.117, 9.379], [7.242, 3.328, 7.346], [6.555, 4.844, 3.662], [3.732, 6.383, 0.566], [0.511, 4.769, 2.086], [0.643, 1.203, 2.916], [1.916, 9.149, 9.771], [11.524, 10.464, 5.694], [5.731, 0.588, 5.88], [6.333, 0.462, 10.112], [3.298, 2.515, 0.581], [8.953, 2.117, 4.622], [8.962, 10.204, 0.185], [0.802, 8.793, 2.129], [4.44, 8.812, 6.447], [0.019, 4.223, 6.446], [6.686, 4.341, 11.165], [3.29, 3.128, 4.715], [5.98, 1.171, 2.406]], "O": [[2.349, 8.994, 7.476], [7.515, 5.679, 1.682], [5.825, 2.717, 4.663], [0.046, 9.84, 11.533], [1.53, 2.291, 6.536], [7.743, 0.829, 0.58], [1.377, 10.599, 3.671], [10.924, 5.219, 10.337], [3.119, 6.609, 6.359], [4.133, 8.729, 10.794], [9.801, 2.711, 7.31], [7.73, 2.848, 2.513], [10.418, 0.594, 1.113], [10.771, 1.527, 9.886], [2.134, 6.702, 2.302], [8.184, 2.256, 9.282], [6.603, 9.592, 11.279], [4.885, 0.151, 0.434], [8.699, 10.739, 9.206], [1.38, 5.007, 4.62], [8.885, 5.043, 8.372], [2.982, 9.645, 1.699], [8.144, 9.018, 1.937], [4.874, 4.375, 1.086], [5.89, 4.435, 8.807], [0.984, 5.775, 7.915], [7.964, 7.823, 7.94], [10.472, 2.906, 2.664], [3.691, 1.012, 3.367], [5.422, 7.806, 1.586], [6.023, 9.983, 8.548], [8.864, 7.922, 11.157], [5.392, 10.419, 2.891], [1.404, 11.426, 9.535], [1.736, 6.946, 10.612], [6.322, 6.68, 10.809], [5.219, 2.53, 10.607], [6.577, 9.836, 5.925], [2.609, 2.199, 9.556], [10.903, 6.672, 2.712], [7.483, 0.455, 4.027], [8.341, 7.246, 4.713], [11.55, 8.408, 8.354], [10.45, 9.245, 3.708], [0.35, 3.482, 8.769], [1.959, 4.41, 0.148], [4.749, 7.424, 8.389], [5.486, 1.565, 8.036], [3.498, 8.479, 4.296], [1.99, 3.081, 2.66], [10.4, 6.488, 6.312], [4.138, 3.718, 6.893], [11.211, 0.287, 7.533], [9.104, 3.585, 11.384], [3.394, 4.921, 9.213], [8.403, 4.455, 5.448], [6.275, 5.811, 6.425], [7.966, 0.551, 6.913], [10.657, 0.709, 4.609], [1.62, 0.911, 0.783], [3.838, 10.902, 5.612], [0.822, 7.842, 5.011], [9.381, 9.657, 6.183], [4.226, 5.274, 4.013]]}}, "structure_relaxed_by_dft": {"cubic_cell_side_angstrom": 11.519, "positions_angstrom": {"Hf": [[10.336, 7.417, 4.377], [4.845, 9.662, 0.956], [3.438, 10.482, 3.64], [9.077, 2.199, 1.204], [2.718, 6.548, 4.244], [8.278, 6.331, 6.506], [5.914, 8.275, 9.675], [7.31, 7.424, 0.948], [1.087, 7.466, 6.931], [9.393, 0.865, 8.246], [1.029, 1.624, 8.303], [9.887, 3.607, 9.471], [4.261, 2.985, 8.843], [0.322, 0.229, 11.078], [7.854, 9.796, 7.445], [1.419, 5.051, 9.816], [4.521, 5.592, 7.503]], "La": [[7.996, 9.761, 4.037], [10.029, 7.093, 9.387], [7.204, 3.359, 7.276], [6.545, 4.89, 3.702], [3.73, 6.349, 0.515], [0.471, 4.756, 2.036], [0.547, 1.156, 2.881], [1.97, 9.11, 9.694], [11.491, 10.428, 5.687], [5.694, 0.601, 5.85], [6.305, 0.43, 10.041], [3.269, 2.506, 0.618], [8.862, 2.162, 4.591], [8.968, 10.148, 0.161], [0.806, 8.747, 2.098], [4.414, 8.79, 6.426], [11.353, 4.27, 6.416], [6.666, 4.284, 11.184], [3.117, 3.15, 4.761], [5.967, 1.129, 2.313]], "O": [[2.309, 8.999, 7.396], [7.523, 5.666, 1.73], [6.247, 2.803, 4.987], [0.061, 9.793, 11.447], [1.467, 2.298, 6.453], [7.717, 0.802, 0.547], [1.402, 10.588, 3.663], [10.914, 5.147, 10.392], [3.069, 6.59, 6.349], [4.173, 8.636, 10.714], [9.735, 2.668, 7.276], [7.636, 2.864, 2.431], [10.397, 0.595, 1.056], [10.769, 1.539, 9.837], [2.127, 6.663, 2.28], [8.15, 2.243, 9.265], [6.6, 9.505, 11.226], [4.855, 0.111, 0.393], [8.663, 10.699, 9.214], [1.335, 4.99, 4.626], [8.944, 5.071, 8.342], [2.962, 9.594, 1.667], [8.118, 8.991, 1.924], [4.867, 4.328, 1.141], [5.849, 4.419, 8.791], [0.908, 5.789, 7.928], [7.851, 7.809, 8.04], [10.39, 2.896, 2.657], [3.828, 1.064, 3.464], [5.4, 7.748, 1.6], [5.992, 9.96, 8.499], [8.84, 7.861, 11.114], [5.379, 10.359, 2.834], [1.478, 11.421, 9.472], [1.682, 6.917, 10.548], [6.301, 6.603, 10.798], [5.179, 2.503, 10.601], [6.548, 9.774, 5.887], [2.525, 2.32, 9.547], [10.857, 6.662, 2.687], [7.439, 0.461, 3.971], [8.29, 7.224, 4.692], [0.005, 8.439, 8.319], [10.425, 9.241, 3.65], [0.305, 3.501, 8.684], [1.972, 4.4, 0.162], [4.745, 7.396, 8.348], [5.421, 1.547, 8.011], [3.517, 8.448, 4.253], [1.912, 3.036, 2.67], [10.4, 6.608, 6.336], [4.082, 3.697, 6.876], [11.169, 0.281, 7.525], [9.064, 3.572, 11.36], [3.394, 4.953, 9.183], [8.602, 4.535, 5.503], [6.303, 5.761, 6.415], [7.934, 0.453, 6.913], [10.541, 0.66, 4.588], [1.633, 0.862, 0.792], [3.801, 10.863, 5.591], [0.833, 7.822, 4.939], [9.363, 9.502, 6.171], [4.194, 5.234, 4.062]]}}, "run_times": ["melt and quench on the learned potential PET-MAD-S 1.6 (with VASP's single points, to correct its pressure), 6 runs (96 to 104 atoms): 5,594 to 16,414 s each on 4 vCPUs (AMD EPYC, Intel Xeon).", "r²SCAN+rVV10 relaxation in VASP, 6 runs (96 to 104 atoms): 722 to 2,689 s each on 16 vCPUs (AMD EPYC).", "r²SCAN response to a field in VASP, 4 runs (101 to 104 atoms): 2,859 to 4,791 s each on 16 vCPUs (AMD EPYC, Intel Xeon).", "r²SCAN response to a field in VASP (again, by damped steps, as the Born charges had missed their sum rule) (101 atoms): 3,139 s on 16 vCPUs (AMD EPYC).", "r²SCAN+rVV10 force constants in VASP, 4 runs (101 to 104 atoms): 1,064 to 2,738 s each on 16 vCPUs (AMD EPYC, Intel Xeon).", "r²SCAN+rVV10 elastic constants in VASP, 6 runs (96 to 104 atoms): 2,030 to 4,405 s each on 16 vCPUs (AMD EPYC, Intel Xeon).", "HSE06 levels in VASP, 4 runs (101 to 104 atoms): 314 to 857 s each on 16 vCPUs (AMD EPYC).", "r²SCAN optical spectrum in VASP, 4 runs (101 to 104 atoms): 1,034 to 2,179 s each on 16 vCPUs (AMD EPYC)."]}